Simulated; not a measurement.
{"formula": "Ce2RhIr3Si4", "space_group": "P-4m2", "property": "magnetic ground state among collinear orders", "method": {"name": "r²SCAN", "program": "dft", "known_error": "On compounds of Ce, Yb and the actinides in our tests, it told rightly whether a magnet has a net moment or is an antiferromagnet in 29 of 41, and gave moments to 30 of 43 that have no magnetic order. Its competing phases and elements may have used any of our builds. Put on one zero, their energies agreed within 0.13 meV per atom in nine of ten, but about one magnetic run in fifty ended in another state."}, "notes": ["The moments are spins alone, and a site's is that within a sphere whose radius is about 0.4 of its atom's shortest bond.", "The values with spin–orbit coupling rest on a further run, with no atom moved and the spins started along c. All the others leave it out. A small change in Ce's spin doesn't show that the coupling matters little.", "r²SCAN leaves the 4f electron of trivalent Ce at the Fermi level, which can make an insulator a metal. A partly filled 4f shell has several states in r²SCAN, and a calculation can end in one that is up to 0.1 eV per atom above the lowest.", "r²SCAN can give a metal moments that are too large, or that the real one lacks, and can choose the wrong order.", "The moment on Ce is the spin alone, without the orbital moment, which opposes the spin and is usually larger."], "caution": "Some of these results are doubtful; see the notes after them.", "values": {"magnetic_order": "antiferromagnetic", "kind_of_order_is_decided_in_this_method": false, "net_moment_μB_per_formula_unit": 0.0, "site_moments_μB": {"Ce": [0.68, -0.68]}, "with_spin_orbit": {"sizes_of_spin_moments_μB": {"Ce": 0.61}}, "without_it_on_the_same_k_points": {"sizes_of_spin_moments_μB": {"Ce": 0.68}}, "list_of_orders": [{"order": "parallel spins", "energy_meV_per_magnetic_atom": 0}, {"order": "the ground state's order (spins opposed in none of the Ce–Ce pairs at 4.16 Å, all at 5.62 Å and none at 5.84 Å)", "energy_meV_per_magnetic_atom": 0.8}, {"order": "spins opposed in half of the Ce–Ce pairs at 4.16 Å, half at 5.62 Å and half at 5.84 Å", "energy_meV_per_magnetic_atom": 4.4}, {"order": "spins opposed in all of the Ce–Ce pairs at 4.16 Å, half at 5.62 Å and half at 5.84 Å", "energy_meV_per_magnetic_atom": 8.1}]}, "structure": {"cell": {"a": 4.162, "c": 9.839}, "sites": [["Ce", "2g", 0, 0.5, 0.2565], ["Rh", "1a", 0, 0, 0], ["Ir", "1b", 0.5, 0.5, 0], ["Ir", "2g", 0, 0.5, 0.6276], ["Si", "1c", 0.5, 0.5, 0.5], ["Si", "1d", 0, 0, 0.5], ["Si", "2g", 0, 0.5, 0.8715]], "relaxed_in": "r²SCAN", "starting_structure": "a calculated one from the Alexandria database"}, "ground_state": {"method": "r²SCAN", "program": "dft", "energy_above_hull_meV_per_atom": 0}, "notes_on_the_results": {"notes": ["By their coarse meshes of k-points, the list's energies can be several meV off.", "The magnetic order is undecided, since the lowest states are too close to rank with confidence. One of them has a net moment of 1.4 μB per formula unit, and the values are for another. Spins are parallel out to 4.16 Å, and opposed in all of the Ce–Ce pairs at 5.62 Å and in none at 5.84 Å. The spins form (001) layers 4.8 to 5.0 Å apart, two up and two down.", "This is the lowest state found from nine collinear starts. The list's distances and energies, per Ce, are from rougher runs with fewer k-points, on the structure relaxed from parallel spins. With the full k-points, and relaxed only where that promised a gain, this state lies 0.6 meV per Ce below parallel spins. Relaxing this order promised next to no gain, so its structure is the one to which the parallel start relaxed. The list leaves out further states, from +11.7 up."]}}